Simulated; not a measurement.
{"formula": "AgCuCo2F8", "space_group": "Cmmm", "property": "Bader charges", "method": {"name": "r²SCAN+U (U = 2.3 eV on Co), with Bader's analysis of the density", "program": "our DFT code", "known_error": "In our tests on over 100 crystals, our DFT code's and VASP's mean charges of an element differed by 0.01 e in the median, and by about 0.3 e at most, in perchlorates, where our DFT code's match a calculation with all the electrons."}, "notes": ["A Bader charge is not an oxidation state: in a salt it's usually smaller, and in an alloy it also counts how the atoms share the space.", "Our own script averages the atoms' charges, and gives any maximum of the density on a bond between two like atoms of a non-metal or metalloid to those atoms.", "Electrons between the atoms, as in an electride, count as an atom's unless the density has a maximum there.", "The remaining notes are on the crystal's structure and ground state.", "r²SCAN+U can choose the wrong magnetic order, or give one to a crystal that really has none."], "caution": "The crystal's structure or ground state is in some doubt; see the notes after the results.", "values": {"mean_charges_e": {"Ag": 1.12, "Cu": 1.56, "Co": 1.58, "F": -0.73}, "mean_basin_volumes_Å3": {"Ag": 16.0, "Cu": 8.1, "Co": 9.5, "F": 13.0}}, "structure": {"cell": {"a": 6.662, "b": 6.774, "c": 6.531}, "sites": [["Ag", "2a", 0, 0, 0], ["Cu", "2d", 0, 0, 0.5], ["Co", "4l", 0, 0.5, 0.2595], ["F", "4i", 0, 0.3204, 0], ["F", "4j", 0, 0.3066, 0.5], ["F", "8o", 0.2002, 0, 0.2867]], "relaxed_in": "r²SCAN+U (U = 2.3 eV on Co)", "starting_structure": "a calculated one from the Alexandria database"}, "ground_state": {"method": "r²SCAN+U", "program": "our DFT code", "energy_above_hull_meV_per_atom": 33, "magnetic_order": "ferrimagnetic"}, "notes_on_the_results": {"notes": ["The remaining notes are on the crystal's structure and ground state.", "The ground state's Fermi level lies about 0.3 eV below a gap of about 0.3 eV, with 1 hole between them for every 12 atoms.", "The crystal comes out as a metal with its U, which suits insulators: a U favours moments, and an order of charges or orbitals that would open a gap can be missed."]}, "run_times": {"this_property": ["Our DFT code, r²SCAN+U single point with Bader charges (12 atoms, 640 k-points, spin-polarised): 68 s on 16 vCPUs (AMD EPYC)."]}}